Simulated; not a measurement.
{"formula": "FrNiVF6", "space_group": "Imma", "property": "magnetic ground state among collinear orders", "method": {"name": "r²SCAN+U (U = 2.4 eV on Ni and 1 eV on V)", "program": "dft", "known_error": "On oxides and halides with a U in our tests, it told rightly whether a magnet has a net moment or is an antiferromagnet in 158 of 184, missed measured ordered moments by 0.3 μB on average, and gave an order to 10 of 11 that really have none."}, "notes": ["The moments are spins alone, and a site's is that within a sphere whose radius is about 0.4 of its atom's shortest bond.", "The values with spin–orbit coupling rest on a further run, with no atom moved and the spins started along c. All the others leave it out.", "Nearly all the compounds of Fr from which the hull is built are copies of like elements' compounds, so a missing competing phase is likelier than usual.", "In our tests on five chlorides and bromides, the gap in r²SCAN with a U was up to 1.5 eV too narrow. We have tested no fluoride, whose gap may be several eV too narrow."], "caution": "Some of these results are doubtful; see the notes after them.", "values": {"magnetic_order": "antiferromagnetic", "kind_of_order_is_decided_in_this_method": true, "net_moment_μB_per_formula_unit": 0.0, "site_moments_μB": {"Ni": [1.74, -1.74], "V": [1.52, -1.52]}, "with_spin_orbit": {"sizes_of_spin_moments_μB": {"Ni": 1.74, "V": 1.52}}, "without_it_on_the_same_k_points": {"sizes_of_spin_moments_μB": {"Ni": 1.74, "V": 1.52}}, "list_of_orders": [{"order": "the ground state's order (spins opposed in all of the Ni–Ni pairs at 3.65 Å, half of the Ni–V pairs at 3.68 Å, all of the V–V pairs at 3.73 Å and all at 6.35 Å)", "energy_meV_per_magnetic_atom": -7.8}, {"order": "spins opposed in all of the Ni–Ni pairs at 3.65 Å, half of the Ni–V pairs at 3.68 Å, all of the V–V pairs at 3.73 Å and none at 6.35 Å", "energy_meV_per_magnetic_atom": -7.6}, {"order": "spins opposed in half of the Ni–Ni pairs at 3.65 Å, 3/4 of the Ni–V pairs at 3.68 Å, half of the V–V pairs at 3.73 Å and half at 6.35 Å", "energy_meV_per_magnetic_atom": -7.3}, {"order": "Ni opposed to V (spins opposed in none of the Ni–Ni pairs at 3.65 Å, all of the Ni–V pairs at 3.68 Å, none of the V–V pairs at 3.73 Å and none at 6.35 Å)", "energy_meV_per_magnetic_atom": -7.1}, {"order": "parallel spins", "energy_meV_per_magnetic_atom": 0}]}, "structure": {"cell": {"a": 7.305, "b": 7.461, "c": 10.383}, "sites": [["Fr", "4e", 0, 0.25, 0.6205], ["Ni", "4c", 0.25, 0.25, 0.25], ["V", "4a", 0, 0, 0], ["F", "4e", 0, 0.25, 0.3214], ["F", "4e", 0, 0.25, 0.9324], ["F", "16j", 0.1873, 0.0545, 0.1229]], "relaxed_in": "r²SCAN+U (U = 2.4 eV on Ni and 1 eV on V)", "starting_structure": "a guess, made by putting other elements into another crystal's structure, with its cell estimated from like compounds, by learned potentials and a fit to DFT's volumes"}, "ground_state": {"method": "r²SCAN+U", "program": "dft", "energy_above_hull_meV_per_atom": 0}, "notes_on_the_results": {"notes": ["By their coarse meshes of k-points, the list's energies can be several meV off.", "Spins are opposed in all of the Ni–Ni pairs at 3.65 Å and in half of the Ni–V pairs at 3.68 Å. The spins form alternating (110) layers, 2.6 Å apart.", "This is the lowest state found from 12 collinear starts. The list's distances and energies, per Ni or V atom, are from rougher runs with fewer k-points, on the structure relaxed from parallel spins. With the full k-points, and relaxed only where that promised a gain, this state lies 7.8 meV per Ni or V atom below parallel spins. Relaxing this order promised next to no gain, so its structure is the one to which the parallel start relaxed. The list leaves out further states, from −6.8 up.", "The electrons with a U may settle in several states, and this is the lowest that a search found in this cell."]}}